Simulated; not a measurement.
{"formula": "Hf3Ga3Al2", "space_group": "Cmcm", "property": "orbital make-up of the electronic states", "method": {"name": "r²SCAN, with Löwdin's projections of the states", "program": "our DFT code", "known_error": "In our tests on 61 crystals, our DFT code and VASP agreed within 0.05 eV on a centre and 1 point on a share nine times in ten, but another choice of orbitals often changes a share by 10 to 60% of itself, and typically moves a centre by 0.1 eV, or by 0.3 for an early metal's d and 0.7 for a metal's p."}, "notes": ["Our DFT code projects the states on free atoms' orbitals, made orthogonal by Löwdin's method, and our own script averages over energy, so counts and shares are approximate.", "A shell's centre is the mean energy of the middle 80% of its filled states, over all its element's atoms, and its marks are the means around their 10% and 90% points. Its count includes its share of the bonds, so a formally empty shell has one too.", "Energies are from the Fermi level, and states are counted down to −17 eV. A shell may have gaps between its marks, so its centre is a mean and needn't be a level. Weight in a distant band can pull a mark far out, and the centre too.", "Densities of states are of both spins, and are converged to about 5%, except beside narrow peaks and in dips. Those at the Fermi level are averaged over about 0.1 eV, so beside a steep edge they take in its tail.", "The rest of the states lies in shells that aren't named, such as most elements' outer s, or in no orbital, as between the atoms. Most metals' empty p shells aren't projected on, so their neighbours' counts and shares take in part of that weight.", "These states are calculated without spin–orbit coupling, which would split Hf 5d."], "structure": {"cell": {"a": 3.952, "b": 10.363, "c": 13.693}, "sites": [["Hf", "4c", 0, 0.142, 0.25], ["Hf", "8f", 0, 0.4392, 0.1155], ["Ga", "4c", 0, 0.8705, 0.25], ["Ga", "8f", 0, 0.1093, 0.0386], ["Al", "8f", 0, 0.2777, 0.6066]], "relaxed_in": "r²SCAN", "starting_structure": "a calculated one from the Alexandria database"}, "values": {"filled_shells": {"Hf 5d": {"electrons_per_atom": 3.1, "centre_eV": -2.04, "lower_mark_eV": -6.2, "upper_mark_eV": -0.4}, "Ga 4s": {"electrons_per_atom": 1.0, "centre_eV": -7.37, "lower_mark_eV": -10.0, "upper_mark_eV": -3.1}, "Ga 4p": {"electrons_per_atom": 2.4, "centre_eV": -3.39, "lower_mark_eV": -7.4, "upper_mark_eV": -1.1}, "Al 3p": {"electrons_per_atom": 2.2, "centre_eV": -3.88, "lower_mark_eV": -8.6, "upper_mark_eV": -1.1}}, "states_at_the_fermi_level_per_eV_per_atom": 0.31, "mean_states_per_eV_per_atom_in_ranges_from_the_fermi_level": {"−1.5 to 0 eV": 0.52, "−0.3 to 0 eV": 0.38, "0 to 0.3 eV": 0.28, "0 to 1.5 eV": 0.3}, "shares_at_the_fermi_level_percent": {"Hf 5d": 69, "Ga 4p": 18, "Al 3p": 6, "Ga 4s": 2, "the rest": 5}, "states_at_the_fermi_level_per_eV_per_atom_of_its_element": {"Hf 5d": 0.56, "Ga 4s": 0.015, "Ga 4p": 0.15, "Al 3p": 0.077}}, "ground_state": {"method": "r²SCAN", "program": "our DFT code", "energy_above_hull_meV_per_atom": 29, "magnetic_order": "none"}, "notes_on_the_results": {"notes": ["Within 1.5 eV of the Fermi level the density of states, per eV and atom and averaged over about 0.1 eV, is highest (0.71) at −1.05 eV. Within 1.5 eV of the Fermi level it is lowest (0.23) at +0.35 eV."]}, "run_times": {"this_property": ["Our DFT code, r²SCAN single point with density of states (16 atoms, 300 k-points, 1,620-point k-mesh for the density of states): 2.5 min on 16 vCPUs (Intel Xeon)."]}}